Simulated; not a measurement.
{"formula": "C12H12CoO6", "space_group": "P2_1/c", "property": "electric field gradients and quadrupole couplings", "method": {"name": "r²SCAN+rVV10", "program": "dft", "known_error": "In our tests on 74 crystals, none a known magnet or with a U, 83 quadrupole couplings lay typically 10% from the measured ones, but small ones can be far off, and in four salts with nearly degenerate d orbitals Fe's Mössbauer splittings were mostly 1.6 to 3 times too large."}, "notes": ["The gradients are for atoms at rest. Vzz is the tensor's principal value of largest size. A coupling is the size of eQVzz/h, for the isotope's tabulated quadrupole moment Q (Stone, IAEA, INDC(NDS)-0833, 2021). A site's number counts its element's sites in the structure's order.", "The gradients are those of the magnetic state, whose order, uneven filling of the orbitals or slight distortion can give a site a gradient or an asymmetry that the structure's symmetry forbids. Where it makes a site's atoms differ, the largest is given. An NQR line leaves out the hyperfine field of that order, which would split it.", "Our tests had no ²H. Where water or a CH₃, NH₃ or NH₄ group turns, a measured coupling is an average, and can be far smaller.", "The remaining notes are on the crystal's structure and ground state.", "Without a U, the gap in r²SCAN+rVV10 of a compound with moments on an open d shell can be several times too narrow.", "r²SCAN+rVV10 can choose the wrong magnetic order, or give one to a crystal that really has none."], "caution": "The crystal's structure or ground state is in some doubt; see the notes after the results.", "values": {"sites": {"Co": {"Vzz_1e21_V_per_m2": 9.92, "asymmetry": 0.66, "Vzz_axis": "at 54° to its shortest bond (to O)", "isotope": "59Co", "quadrupole_coupling_size_MHz": 101, "highest_NQR_line_MHz": 20.6}, "H1": {"Vzz_1e21_V_per_m2": 3.77, "asymmetry": 0.15, "isotope": "2H", "quadrupole_coupling_size_MHz": 0.26, "highest_NQR_line_MHz": 0.205}, "H2": {"Vzz_1e21_V_per_m2": 3.35, "asymmetry": 0.14, "isotope": "2H", "quadrupole_coupling_size_MHz": 0.231, "highest_NQR_line_MHz": 0.182}, "H3": {"Vzz_1e21_V_per_m2": 2.7, "asymmetry": 0.05, "isotope": "2H", "quadrupole_coupling_size_MHz": 0.186, "highest_NQR_line_MHz": 0.142}, "H4": {"Vzz_1e21_V_per_m2": 2.89, "asymmetry": 0.06, "isotope": "2H", "quadrupole_coupling_size_MHz": 0.2, "highest_NQR_line_MHz": 0.153}, "H5": {"Vzz_1e21_V_per_m2": 2.83, "asymmetry": 0.06, "isotope": "2H", "quadrupole_coupling_size_MHz": 0.195, "highest_NQR_line_MHz": 0.15}, "H6": {"Vzz_1e21_V_per_m2": 2.86, "asymmetry": 0.06, "isotope": "2H", "quadrupole_coupling_size_MHz": 0.198, "highest_NQR_line_MHz": 0.151}, "C1": {"Vzz_1e21_V_per_m2": 3.76, "asymmetry": 0.48}, "C2": {"Vzz_1e21_V_per_m2": 2.29, "asymmetry": 0.64}, "C3": {"Vzz_1e21_V_per_m2": 3.94, "asymmetry": 0.34}, "C4": {"Vzz_1e21_V_per_m2": 2.88, "asymmetry": 0.2}, "C5": {"Vzz_1e21_V_per_m2": 3.04, "asymmetry": 0.21}, "C6": {"Vzz_1e21_V_per_m2": 3.05, "asymmetry": 0.12}, "O1": {"Vzz_1e21_V_per_m2": -14.1, "asymmetry": 0.66, "isotope": "17O", "quadrupole_coupling_size_MHz": 8.74, "highest_NQR_line_MHz": 2.44}, "O2": {"Vzz_1e21_V_per_m2": -14.5, "asymmetry": 0.56, "isotope": "17O", "quadrupole_coupling_size_MHz": 9.0, "highest_NQR_line_MHz": 2.56}, "O3": {"Vzz_1e21_V_per_m2": -13.3, "asymmetry": 0.51, "isotope": "17O", "quadrupole_coupling_size_MHz": 8.24, "highest_NQR_line_MHz": 2.36}}}, "structure": {"cell": {"a": 12.81, "b": 6.241, "c": 7.226, "beta": 92.92}, "sites": [["Co", "2a", 0, 0, 0], ["H", "4e", 0.0731, 0.1216, 0.6245], ["H", "4e", 0.081, 0.1083, 0.4089], ["H", "4e", 0.2429, 0.0771, 0.1129], ["H", "4e", 0.297, 0.6094, 0.2086], ["H", "4e", 0.3657, 0.2169, 0.4623], ["H", "4e", 0.4592, 0.6549, 0.1498], ["C", "4e", 0.1453, 0.7499, 0.7531], ["C", "4e", 0.2532, 0.7424, 0.6939], ["C", "4e", 0.2941, 0.5618, 0.6264], ["C", "4e", 0.399, 0.535, 0.5641], ["C", "4e", 0.4251, 0.1594, 0.9792], ["C", "4e", 0.4763, 0.6941, 0.5836], ["O", "4e", 0.0764, 0.2084, 0.5131], ["O", "4e", 0.0881, 0.5829, 0.7377], ["O", "4e", 0.114, 0.5747, 0.3181]], "relaxed_in": "r²SCAN+rVV10", "starting_structure": "a measured one from the Crystallography Open Database"}, "ground_state": {"method": "r²SCAN+rVV10", "program": "dft", "energy_above_hull_meV_per_atom": 164, "magnetic_order": "ferromagnetic", "kind_of_order_is_decided_in_this_method": false}, "notes_on_the_results": {"notes": ["By Löwdin's projections, Co's d orbitals hold 7.24 electrons, and dxy + dx²−y² − (dxz + dyz)/2 − dz² is +0.38, with z along the axis of Vzz. These counts move charge from anions to cations, so they compare only between sites with like neighbours, and to about 0.03 electron. A positive imbalance makes Vzz more positive, but uneven p orbitals, which aren't counted, often outweigh it.", "The remaining notes are on the crystal's structure and ground state.", "Its volume ends 6% smaller than in the measured structure from which it began.", "The magnetic order is undecided, since the lowest states are too close to rank with confidence."]}, "run_times": {"this_property": ["r²SCAN+rVV10 single point with electric field gradients (62 atoms, 72 k-points, spin-polarised): 1.8 min on 16 vCPUs (AMD EPYC).", "r²SCAN+rVV10 single point (62 atoms, 72 k-points, spin-polarised): 2.2 min on 16 vCPUs (AMD EPYC).", "Together these used 63 vCPU-minutes."]}}